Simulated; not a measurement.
{"formula": "AcHICl", "space_group": "R3m", "property": "band gap under pressure", "method": {"name": "r²SCAN+rVV10, from cells of slightly less and more volume with the shape and atoms relaxed, at 0 K", "program": "dft", "known_error": "In our tests of r²SCAN on nine mostly stiff crystals without moments, the gap's dE/d ln V was on average 1.0 eV from the measured one and its dE/dP 7 meV per GPa, though a soft crystal's error per GPa can be many times that."}, "notes": ["Its molecules, chains or layers are only weakly bound to one another, so the modulus, and any slope per GPa, is rough.", "The slopes leave out spin–orbit coupling, which can change them.", "The remaining notes are on the crystal's structure and ground state.", "The gap of a halide in r²SCAN+rVV10 is typically 25 to 35% too narrow, by our tests.", "With spin–orbit coupling a gap in r²SCAN+rVV10 is usually too narrow, so it needn't be nearer the real one than the gap without."], "structure": {"cell": {"a": 4.313, "c": 21.191}, "sites": [["Ac", "3a", 0, 0, 0], ["H", "3a", 0, 0, 0.3353], ["I", "3a", 0, 0, 0.7746], ["Cl", "3a", 0, 0, 0.5859]], "relaxed_in": "r²SCAN+rVV10", "starting_structure": "a calculated one from the Alexandria database"}, "values": {"gap_slope_with_pressure_meV_per_GPa": -59.1, "gap_slope_with_log_volume_eV": 1.15, "least_direct_gap_slope_with_log_volume_eV": 1.03, "hydrostatic_bulk_modulus_GPa": 19.4}, "ground_state": {"method": "r²SCAN+rVV10", "program": "dft", "energy_above_hull_meV_per_atom": 13, "band_gap_eV": 4.32, "band_gap_with_spin_orbit_eV": 4.05, "magnetic_order": "none"}, "notes_on_the_results": {"notes": ["With 2% less and more volume (steps of 0.02 in ln V), and the shape and atoms relaxed, the pressure changes by +0.44 and −0.34 GPa, which is a bulk modulus of 19.4 GPa. Each 1% of volume changes a by 0.12% and c by 0.76%.", "The r²SCAN+rVV10 gap changes by −23 meV when squeezed and by +22 meV when stretched, so dE/d ln V is 1.15 eV and dE/dP is −59.1 meV per GPa.", "The least direct gap changes by −20 meV when squeezed and by +21 meV when stretched, so its dE/d ln V is 1.03 eV and its dE/dP is −53.0 meV per GPa."]}, "run_times": {"this_property": ["r²SCAN+rVV10 relaxation in a fixed cell, 5 runs (4 atoms, 392 k-points): from 37 s (1 step) to 2.2 min (4 steps) on 4 vCPUs (Intel Xeon), summing to 6.4 min.", "r²SCAN+rVV10 single point with band energies, 3 runs (4 atoms, 108 k-points, bands at 42 k-points): 19 to 22 s each on 4 vCPUs (Intel Xeon), summing to 60 s.", "Together these used 30 vCPU-minutes."]}}